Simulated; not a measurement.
{"formula": "ThBe13", "space_group": "Fm-3c", "property": "electric field gradients and quadrupole couplings", "method": {"name": "r²SCAN", "program": "dft", "known_error": "In our tests on 74 crystals, 83 quadrupole couplings of various elements lay typically 10% from the measured ones, and within 25% four times in five, though small ones can be far off."}, "notes": ["The gradients are for atoms at rest. Vzz is the tensor's principal value of largest size. A coupling is the size of eQVzz/h, for the isotope's tabulated quadrupole moment Q (Stone, IAEA, INDC(NDS)-0833, 2021). A site's number counts its element's sites in the structure's order.", "Spin–orbit coupling is left out, which can move the gradients at and beside Th. In our tests it moved some heavy elements' by next to nothing, and Bi's in Bi₂Se₃ by over half."], "values": {"sites": {"Th": {"Vzz_1e21_V_per_m2": 0.0}, "Be1": {"Vzz_1e21_V_per_m2": 0.0}, "Be2": {"Vzz_1e21_V_per_m2": 0.12, "asymmetry": 0.25, "Vzz_axis": "along ⟨100⟩ (towards a neighbouring Be)", "isotope": "9Be", "quadrupole_coupling_size_MHz": 0.157, "highest_NQR_line_MHz": 0.079}}}, "structure": {"cell": {"a": 10.353}, "sites": [["Th", "8a", 0.25, 0.25, 0.25], ["Be", "8b", 0, 0, 0], ["Be", "96i", 0, 0.1127, 0.175]], "relaxed_in": "r²SCAN", "starting_structure": "a measured one from the Crystallography Open Database"}, "ground_state": {"method": "r²SCAN", "program": "dft", "energy_above_hull_meV_per_atom": 0, "magnetic_order": "none"}, "run_times": {"this_property": ["r²SCAN single point with electric field gradients, 2 runs (28 atoms): 8 s (7×7×7 k-mesh) and 9 s (6×6×6 k-mesh) on 4 vCPUs (AMD EPYC)."]}}